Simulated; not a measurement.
{"film": "TiN", "face": "TiN(100)", "precursor": "TiCl4", "co_reactants": ["(CH3)2NNH2"], "about": "A calculated cycle of thermal atomic layer deposition (ALD), in growth on one face of the film itself, so it says nothing of nucleation on another material. Its values are calculated, and use a measurement only where they say so. The precursor and the process may never have been tried, and volatility wasn't calculated. * marks an adsorbed species, (g) a gas and (s) a solid. Formulas show which atoms are joined, and no multiple bonds.", "caveat": "In rev-vdW-DF2's tests of this slab with Cl, CO and an adatom, a finer k-mesh than the energies' moved an energy of adsorption by up to 0.03 eV (1.4%), a wider cell (where the site was the same) by 0.010 eV (0.5%), and more held layers by 0.12 eV (6.2%), where the percentages are of those energies' mean size. Its low work function can bring the program's warning of density in the vacuum, but 7.5 Å more vacuum moved the energies of NH₃, NH₂ and Br by under 0.001 eV (0.1% of their binding). Vibrations are taken on a rigid slab, so by the reduced mass the stretch of a bond to one of its N, other than H's, can be a quarter or more too low.", "series": ["Thermal ALD on TiN(100) with (CH3)2NNH2, in which the metal's precursor changes", "Thermal ALD on TiN(100) from TiCl4, in which the co-reactant changes", "Thermal ALD from TiCl4 and (CH3)2NNH2, in which the film or its face changes"], "conditions": "TiCl4 at 10 Pa for 2 s, then (CH3)2NNH2 at 100 Pa for 10 s, each followed by 5 s in vacuum.", "method": {"slab": "The slab was cut from the crystal at rev-vdW-DF2's lattice (a = 4.230 Å), and is 6.4 Å thick, with its lowest 50% of atoms held and N and Ti outermost. In rev-vdW-DF2 it had the lowest surface energy of 6 endings with the film's own formula, of 6 low-index faces that aren't polar, each in its smallest cell.", "dft": "Plane-wave PAW DFT in our DFT code. Each adsorbed fragment and each step was calculated alone on a slab about 11 to 14 Å wide. Learned potentials proposed poses and paths, and rev-vdW-DF2 gave the structures and the adsorbates' harmonic vibrations. r²SCAN+rVV10, optB88-vdW and RPBE are single points on those. optB88-vdW is close kin to rev-vdW-DF2, so their agreement shows little. RPBE has no dispersion, and can leave a molecule unbound on those structures, which acts as a false barrier to its landing, so its kinetics means little for bulky precursors.", "network": "The steps were listed by rule: the loss of each ligand, the scissions of small fragments, chosen transfers of H and of ligands, and the ways to volatile products. A step outside that list may be faster. A metal complex or silane that any of our cycles doses is taken only in the pose in which it lands, even where a step makes it on the face. Some have a form that is lower by 0.2 to about 2 eV, so such a step can be far too slow. A larger ligand breaks down only by the one or two routes that a rough search with the learned potential PET-MAD found easiest, and takes H in one order. That choice matters: for one Ru precursor, adding other cycles' carbon fragments cut the growth 7 to 600 times, and the precursor's own deposition thousands of times. On a nitride the metal can also take one NH3, or a fragment of it, which may have fewer H as ligands leave. It keeps that while its other ligands leave in one assumed order. The metal and its N then join a nitride as at a kink, bare or with one adsorbed O, or in the further run with one halogen, and nitrides can grow in every run. No N bridges two adsorbed metal atoms, and the slab's own N can be bonded to, but leaves only by way of the solid. An amine or a hydrazine gives the metal N only by breaking on the face. For crowding, species with only N, H and the metal count as a co-reactant's, whichever reactant brought their N.", "rates": "Harmonic transition-state theory, on the adsorbates' own modes less a saddle's lowest, with those under 50 cm⁻¹ raised to that, and ideal gases with their full entropy. There's no tunnelling, and equivalent paths count once. Diffusion and a molecule's landing in its adsorbed state are assumed to have no barrier. An atom joins or leaves a solid, with no barrier, as a bare adatom. On a flat face a lone one usually lies well above the solid, so the last ligand may leave more easily at a real step or island. A metal atom can also do so with one of the face's O, as at a kink, and in a further run with one halogen. Either can give etching, which may or may not be real. Where DFT's layers of a compound film's own elements, or of Al or Zn, gather into islands, atoms also pass straight between those and the solids, which can speed etching as well as growth, though a step's values are a lone adatom's. Other atoms first have to leave theirs.", "simulation": "Our own mean-field rate equations, with 15 sites a nm² and nothing fitted to measurements, ran from the clean face for up to 100 cycles. Residues can go on building up for thousands, so even a growth that isn't marked as still changing may later fall, or stop. By-products never return, one with a metal, Si or B but no C or H leaves no faster than its vapour pressure in that functional allows (where it isn't also a reactant, and the calculated solids and 100 Pa of O2 can make it up; RPBE's is often many powers of ten above the others', and can give false etching), and the face keeps its structure. In a cycle, residues stay on top and block the face, and a solid that their chemical potentials favour is only noted. The precursor was also run by itself, on the steps that all its cycles on this face share, and once more with its metal's carbides, nitrides, oxides and phosphides free to grow and one atomic layer of the film within reach. Any carbon of its own can also become graphite, with no barrier, in a third such run, and in no other. In those three its own O, and its N except on a nitride, are crowded as its other fragments are. No other solid has a surface of its own, so the model can miss the growth of an oxide that ends a real window. The cycles ended sooner only where they repeated exactly, or were very slow to integrate. Any others are marked as still changing if their deposit varied by over 5% plus 0.005 atoms a nm² in the last 30, unless they swing. A swing's mean can depend on the time steps. The metal and each calculated compound of the film's two elements can grow, with no barrier to nucleation or to mixing, though a bare metal atom reaches a compound only through its pure solid, and one atomic layer of the earlier film can react in each cycle, or in the whole of a reactant's run by itself. Many windows rest on that depth. Bare foreign adatoms that are under 1e-20 a site name no solid, unless the face also holds islands of them, or bare carbon chains.", "crowding": "A fragment's binding weakens as in DFT's layers of it, or of one with the same two or more atoms other than H, and steeply beyond the densest, which a small cell can make too sharp for a large ligand. Any other, and NH3, is raised by the layer's spreading pressure times its van der Waals footprint, and if it's volatile by at most its binding. Any attraction in DFT's layers is left out, unless single atoms gather into islands. A gas with a calculated vapour pressure counts as volatile above 1e-4 Pa, a sharp switch that can itself start or stop the growth. Only this cycle's own layers lend their curves, so another cycle on this face may crowd the same fragment differently. A molecule that may lie on top of the layer takes almost no room, so one that evaporates slowly can pile up past a layer. A metal complex's saddle is raised as its reactants are, and any other by the mean of its two sides. There are no hydrogen bonds between unlike species, so NH3 and H2O are hindered too much. In 5678 of our rev-vdW-DF2 calculations of a fragment or a saddle in a layer of another, made after this rule was chosen, the mean rise was 0.52 eV, and 0.80 eV by this rule, whose mean error was 0.50 eV (77% of the rises' mean size). 40% of those layers were of O, CO, Cl or F, and 75% on pure metals. A full layer can jam, since a step's products need their whole size in it, which can give a false lack of growth. Growth can be very sensitive to those sizes: making one residue 7% smaller cut one cycle's a hundredfold, and giving fragments that differ only in H their own sizes, in place of one, moved some onsets by over 200 K, in several functionals alike. The model also assumes that H crowds only H, that bare metal atoms crowd only each other, that a co-reactant's own O, N, halogen, Si, B, Al or Zn species crowd only each other (but for O beside a halide or oxide precursor), and that all the rest crowd each other. In DFT's layers those groups do crowd each other. The assumption stands in for a real layer's defects and for reactions on top of it, so the groups' amounts can add up to more than a real face holds. One further run has a single group. Where a layer was calculated in two cells, and its lone fragment binds more strongly in the wider one than in the narrower, that gain is left out, as is any smaller repulsion."}, "checks_against_measurements": ["This model missed our pass mark against published processes (70% of each outcome right, and temperatures within 50 K, better than guessing their median and 75% in order). So did an earlier version, whose cases guided its changes. It ran at its own doses, on flat faces, and is fitted to no case, but wasn't built blind to any. Growth counted, self-limited or not, at any temperature that the paper tried, unless one foreign solid stayed favoured. The figures are rev-vdW-DF2's. Its new cases are too few for a pass. Of 6 processes that grew the metal, it grew it in 3, but all of those are just old cases with one more dose. In 6 that grew an oxide or a nitride, it grew no metal, but nothing else either. For 7 precursors, its temperatures of decomposition were a mean 219 K from the published ones (42% of the absolute temperature; +162 K with its sign), or 120 K (23%; +40 K) if their carbon can become graphite, against 85 K for guessing their median. Many of the published ones are only upper bounds, and one is disputed. On the old cases, which are no test of the changes, it grew the metal in 19 of the 24 that did (RPBE in 4, and rev-vdW-DF2 in 2 if every adsorbate crowds every other), and wrongly in 3 of the 11 that didn't. It was off by 78 K (16%; +58 K) in 18 lowest reported temperatures of growth, against 47 K for guessing, and by 267 K (50%; +255 K) in 8 of decomposition, or 126 K (24%; +37 K) with graphite, against 86 K. Temperatures outside 50 to 650 °C count as those ends, and without graphite 9 of the 15 precursors didn't decompose below 650 °C. Most of the processes that grew the metal burn the ligands of Ru, Rh or Ir, and none confirms the model's growth from a chloride, or of a silicide or an aluminide.", "The model also missed our pass mark on published processes for Co, Cu, Ni, Pt, W and four nitrides, with no silicide or aluminide among them. They were listed beforehand, but the model was then changed after runs on closely related cycles, and a few weren't calculated. In rev-vdW-DF2 it grew the metal in 13 of 15 that did (7 if every adsorbate crowds every other, and 4 in RPBE), though two of those were only a Cu precursor's own decomposition. The count stayed at 13 until more of nitrogen's steps were added, which made it 14, but that came after these results had been seen, so the gain is no test. It grew the metal in just 2 of 12 more that had been set aside as poorer tests. It grew a conducting nitride in 2 of 10 that did, and only from 450 °C. Of 28 that gave an oxide, another nitride or nothing, it wrongly grew the conductor in 11 (4 with that crowding), and nothing in 14. With O₂ or O₃ as the only co-reactant, all 12 processes of Co, Cu, Ni and W really gave oxides, but it gave the metal in 7. It was off by a mean 122 K (23% of the absolute temperature; +89 K with its sign) in 11 lowest reported temperatures of growth, most of all on the nitrides, against 79 K for guessing their median. In 11 temperatures of decomposition, many only bounds and none on Cu or Ni, it was off by 264 K (51%; +264 K), or 135 K (26%; +84 K) with graphite, against 66 K. Those figures count as 650 °C the 2 that didn't grow below that, and the 7 that didn't decompose (1 with graphite).", "Against the tabulated enthalpies of 26 whole reactions of 12 precursors (halides, carbonyls and RuO₄), for each molecule of precursor, the mean absolute error was 1.57 eV (47% of the mean size) in rev-vdW-DF2, 1.59 (47%) in r²SCAN+rVV10, 1.94 (57%) in optB88-vdW and 1.76 (52%) in RPBE. Every one was too far uphill in every method, so the methods' spread doesn't show this error. VASP repeated three of them in all but RPBE, and was a further 0.05 to 0.36 eV uphill (2% to 13% of the error). In rev-vdW-DF2, 93 differences between them of over 0.3 eV (5.1 on average) were 15% off, and 95% had the right sign. So rev-vdW-DF2 missed our pass mark (0.5 eV and 15%). For 3 that burn two precursors' ligands, the mean absolute error was 5.53 eV (8.9% of the mean size) in rev-vdW-DF2, 4.46 (7.1%) in r²SCAN+rVV10, 5.67 (9.1%) in optB88-vdW and 4.88 (7.8%) in RPBE. So rev-vdW-DF2 missed our pass mark (the same).", "Against 15 barriers of small molecules on Ru, Rh, Ir and NiAl, derived from measurements (three are those of functionals that match molecular beams, one of them RPBE), the mean absolute error was 0.41 eV (46% of the mean size) in rev-vdW-DF2, 0.50 (55%) in r²SCAN+rVV10, 0.35 (39%) in optB88-vdW and 0.16 (18%) in RPBE. On average rev-vdW-DF2 put the 7 from the gas 0.56 eV (77%) too low, the 5 splittings on the surface 0.29 eV (31%) too low and the 3 recombinations 0.28 eV (22%) too high. In rev-vdW-DF2, 29 differences between them of over 0.2 eV (0.87 on average) were 58% off, and 86% had the right sign. So rev-vdW-DF2 missed our pass mark (0.2 eV and 25%, with differences under 50% off and 85% right in sign). RPBE met it. Trends between faces are barely tested. No measured case had a halogen, a precursor or a large ligand, or was on Mo or a silicide.", "Against 9 binding energies of H, O and small molecules on Ru, Rh and Ir, derived from measurements, the mean absolute error was 0.33 eV (29% of the mean size) in rev-vdW-DF2, 0.49 (43%) in r²SCAN+rVV10, 0.33 (29%) in optB88-vdW and 0.29 (25%) in RPBE. In rev-vdW-DF2, all of them were too strong. RPBE's error is mostly that of NH₃ and two alkanes, which it binds too weakly or not at all. In rev-vdW-DF2, 7 differences between them of over 0.2 eV (0.61 on average) were 25% off, and 100% had the right sign. So rev-vdW-DF2 missed our pass mark (0.2 eV and 25%, with differences under 50% off and 85% right in sign). Trends between faces are barely tested. No measured case had a halogen, a precursor or a large ligand, or was on Mo or a compound."], "this_network": {"fragments": 90, "steps": {"with a saddle": 162, "with no saddle on their lowest proposed path": 3, "with an estimated top": 16, "dropped, since a fragment of theirs falls apart by itself": 2, "left out for want of a value": 2}, "layers": 13, "left_out": ["TiNCl3* + H* → TiNCl2* + HCl*", "Ti(NH2)Cl* + H* → Ti(NH2)* + HCl*"]}, "how_steps_are_given": "Each functional's list is the reaction energy and the barrier (electronic, in eV), and log10 of the rate constant per second at 200, 300 and 400 °C. All are for the bare face, and count from reactants that lie apart, so crowding changes them. A rate is the constant times each reactant's coverage, and a landing's is for one site at its dose's pressure. The bonds and the prefactor are rev-vdW-DF2's, and the prefactor goes with the electronic barrier at 300 °C. The lists of fastest steps rank only scissions, chosen transfers and desorption, and not additions or most other reverse steps, which may be faster.", "cycle": {"simulation": "rev-vdW-DF2's at 450 °C", "outcome": "self-limited growth", "its last cycle's balance for each Ti atom, to two figures, without traces but with side reactions, which an endless supply of gas can make huge": "3.3 TiCl4(g) + 3.7e+06 (CH3)2NNH2(g) → TiN(s) + 2.3 TiCl3(g) + 24000 HN(CH3)2(g) + 3.6e+06 CH3NCH2(g) + 290 NHNH(g) + 1900 H2(g) + 8300 N2(g) + 6.3 HCl(g) + 3.6e+06 NH3(g)", "route": "One closed route along that cycle's net flows, for one unit of TiN. Others run beside it, so its net reaction needn't be the balance.", "net": {"reaction": "TiCl4(g) + 11/6 (CH3)2NNH2(g) → TiN(s) + 11/6 CH3NCH2(g) + 1/6 N2(g) + 4 HCl(g) + 1/2 NH3(g)", "electronic energy, and free energy at 200, 300 and 400 °C with each gas at 1 bar, in eV": {"rev-vdW-DF2": [1.58, -1.43, -1.93, -2.45], "r²SCAN+rVV10": [1.83, -1.18, -1.69, -2.2], "optB88-vdW": [1.63, -1.38, -1.89, -2.4], "RPBE": [1.62, -1.39, -1.9, -2.41]}, "agreement": "The functionals agree on the sign at 300 °C, where they differ by up to 0.24 eV, or 13% of its mean size."}, "doses": [{"dose": "TiCl4", "sum": "TiCl4(g) → TiCl4*", "steps": [{"step": "TiCl4(g) → TiCl4*", "rev-vdW-DF2": [-3.84, 0.0, 3.8, 3.7, 3.7], "r²SCAN+rVV10": [-4.39, 0.0, 3.8, 3.7, 3.7], "optB88-vdW": [-4.0, 0.0, 3.8, 3.7, 3.7], "RPBE": [-2.08, 0.0, 3.8, 3.7, 3.7]}]}, {"dose": "(CH3)2NNH2", "sum": "TiCl4* + 11/6 (CH3)2NNH2(g) → TiN(s) + 11/6 CH3NCH2(g) + 1/6 N2(g) + 4 HCl(g) + 1/2 NH3(g)", "steps": [{"step": "(CH3)2NNH2(g) → (CH3)2NNH2*", "times": "11/6", "rev-vdW-DF2": [-1.15, 0.0, 5.0, 5.0, 4.9], "r²SCAN+rVV10": [-1.3, 0.0, 5.0, 5.0, 4.9], "optB88-vdW": [-1.26, 0.0, 5.0, 5.0, 4.9], "RPBE": [-0.02, 0.0, -0.4, -0.2, 0.0]}, {"step": "TiCl4* → TiCl3* + Cl*", "rev-vdW-DF2": [0.96, 1.23, 0.3, 2.6, 4.2], "r²SCAN+rVV10": [0.88, 1.3, -0.5, 1.9, 3.6], "optB88-vdW": [0.92, 1.2, 0.5, 2.8, 4.3], "RPBE": [0.67, 1.13, 1.3, 3.4, 4.9], "bonds_at_the_saddle": "Ti–Cl 3.87 Å", "log10_prefactor": 13.4}, {"step": "(CH3)2NNH2* → CH3N(CH3)NH* + H*", "times": "11/6", "rev-vdW-DF2": [0.29, 0.7, 6.5, 7.5, 8.2], "r²SCAN+rVV10": [0.08, 0.67, 6.8, 7.8, 8.5], "optB88-vdW": [0.17, 0.72, 6.2, 7.3, 8.0], "RPBE": [0.23, 0.75, 5.8, 7.0, 7.8], "bonds_at_the_saddle": "N–H 1.47 Å", "log10_prefactor": 13.6}, {"step": "CH3N(CH3)NH* → N(CH3)2* + NH*", "times": "11/6", "rev-vdW-DF2": [-0.4, 0.96, 4.0, 5.7, 6.9], "r²SCAN+rVV10": [-0.61, 0.93, 4.3, 5.9, 7.1], "optB88-vdW": [-0.56, 0.87, 4.9, 6.4, 7.5], "RPBE": [-0.79, 0.92, 4.4, 6.0, 7.1], "bonds_at_the_saddle": "N–N 1.99 Å", "log10_prefactor": 14.1}, {"step": "N(CH3)2* → CH3NCH2* + H*", "times": "11/6", "rev-vdW-DF2": [1.05, 1.05, 2.9, 4.5, 5.7], "r²SCAN+rVV10": [1.1, 1.1, 2.2, 3.9, 5.2], "optB88-vdW": [1.01, 1.01, 3.1, 4.7, 5.8], "RPBE": [1.11, 1.14, 1.1, 3.1, 4.4], "bonds_at_the_saddle": "C–H 2.22 Å", "log10_prefactor": 13.7}, {"step": "CH3NCH2* → CH3NCH2(g)", "times": "11/6", "rev-vdW-DF2": [1.04, 1.04, 6.4, 8.1, 9.3], "r²SCAN+rVV10": [1.16, 1.16, 5.1, 7.0, 8.4], "optB88-vdW": [1.13, 1.13, 5.5, 7.3, 8.7], "RPBE": [0.27, 0.27, 13.0, 13.1, 13.1], "log10_prefactor": 17.3}, {"step": "2 NH* → NH2* + N*", "times": "1/2", "rev-vdW-DF2": [0.26, 1.02, 1.9, 3.6, 4.9], "r²SCAN+rVV10": [0.46, 1.25, -0.5, 1.6, 3.2], "optB88-vdW": [0.47, 1.26, -0.6, 1.5, 3.1], "RPBE": [0.64, 1.52, -3.4, -0.7, 1.2], "bonds_at_the_saddle": "N–H 1.25 Å, N–H 1.39 Å", "log10_prefactor": 12.6}, {"step": "NH2* + NH* → NH3* + N*", "times": "1/2", "rev-vdW-DF2": [0.68, 0.83, 3.1, 4.5, 5.5], "r²SCAN+rVV10": [0.97, 1.08, 0.4, 2.3, 3.6], "optB88-vdW": [0.91, 1.07, 0.5, 2.4, 3.7], "RPBE": [1.06, 1.3, -1.9, 0.4, 2.0], "bonds_at_the_saddle": "N–H 1.23 Å, N–H 1.40 Å", "log10_prefactor": 11.8}, {"step": "TiCl3* + N* → TiNCl3*", "rev-vdW-DF2": [-2.44, 0.02, 12.1, 12.1, 12.1], "r²SCAN+rVV10": [-2.66, 0.1, 11.2, 11.4, 11.5], "optB88-vdW": [-2.57, 0.03, 12.0, 12.0, 12.0], "RPBE": [-2.46, 0.14, 10.8, 11.0, 11.2], "bonds_at_the_saddle": "Ti–N 2.63 Å", "log10_prefactor": 12.3}, {"step": "TiNCl3* → TiNCl2* + Cl*", "rev-vdW-DF2": [0.31, 0.66, 5.9, 7.1, 8.0], "r²SCAN+rVV10": [0.33, 0.72, 5.3, 6.6, 7.5], "optB88-vdW": [0.3, 0.65, 6.0, 7.2, 8.1], "RPBE": [0.06, 0.59, 6.6, 7.7, 8.5], "bonds_at_the_saddle": "Ti–Cl 3.78 Å", "log10_prefactor": 12.9}, {"step": "TiNCl2* → TiNCl* + Cl*", "rev-vdW-DF2": [1.22, 1.48, -2.8, -0.1, 1.9], "r²SCAN+rVV10": [1.09, 1.57, -3.8, -0.9, 1.1], "optB88-vdW": [1.17, 1.46, -2.6, 0.1, 2.0], "RPBE": [1.03, 1.44, -2.4, 0.3, 2.1], "bonds_at_the_saddle": "Ti–Cl 3.98 Å", "log10_prefactor": 12.9}, {"step": "TiNCl* → TiN* + Cl*", "rev-vdW-DF2": [1.05, 1.18, -0.2, 2.0, 3.5], "r²SCAN+rVV10": [1.22, 1.37, -2.2, 0.3, 2.1], "optB88-vdW": [1.04, 1.17, -0.1, 2.1, 3.6], "RPBE": [1.05, 1.24, -0.9, 1.4, 3.1], "bonds_at_the_saddle": "Ti–Cl 3.76 Å", "log10_prefactor": 12.4}, {"step": "TiN* → TiN(s), as at a kink, with no saddle by assumption", "reaction_energy_eV": {"rev-vdW-DF2": -4.02, "r²SCAN+rVV10": -4.18, "optB88-vdW": -3.94, "RPBE": -3.71}}, {"step": "NH3* → NH3(g)", "times": "1/2", "rev-vdW-DF2": [0.86, 0.86, 7.0, 8.4, 9.3], "r²SCAN+rVV10": [0.93, 0.93, 6.2, 7.7, 8.8], "optB88-vdW": [0.89, 0.89, 6.7, 8.1, 9.1], "RPBE": [0.37, 0.37, 12.2, 12.7, 13.0], "log10_prefactor": 15.9}, {"step": "2 NH* → NHNH*", "times": "1/6", "rev-vdW-DF2": [-0.05, 1.56, -3.5, -0.6, 1.4], "r²SCAN+rVV10": [0.27, 1.83, -6.4, -3.0, -0.6], "optB88-vdW": [0.16, 1.64, -4.3, -1.3, 0.8], "RPBE": [0.38, 1.87, -6.8, -3.3, -0.9], "bonds_at_the_saddle": "N–N 2.02 Å", "log10_prefactor": 13.1}, {"step": "NHNH* → NHN* + H*", "times": "1/6", "rev-vdW-DF2": [0.93, 1.52, -1.9, 0.7, 2.5], "r²SCAN+rVV10": [0.83, 1.52, -2.0, 0.6, 2.5], "optB88-vdW": [0.84, 1.57, -2.5, 0.2, 2.1], "RPBE": [0.88, 1.58, -2.6, 0.1, 2.0], "bonds_at_the_saddle": "N–H 1.36 Å", "log10_prefactor": 14.0}, {"step": "NHN* → N2* + H*", "times": "1/6", "rev-vdW-DF2": [-0.43, 0.59, 8.0, 9.0, 9.7], "r²SCAN+rVV10": [-0.47, 0.68, 7.0, 8.1, 9.0], "optB88-vdW": [-0.49, 0.61, 7.8, 8.8, 9.5], "RPBE": [-0.68, 0.45, 9.4, 10.2, 10.7], "bonds_at_the_saddle": "N–H 1.10 Å", "log10_prefactor": 14.1}, {"step": "N2* → N2(g)", "times": "1/6", "rev-vdW-DF2": [0.47, 0.47, 10.4, 11.2, 11.6], "r²SCAN+rVV10": [0.54, 0.54, 9.7, 10.6, 11.1], "optB88-vdW": [0.52, 0.52, 9.9, 10.7, 11.3], "RPBE": [0.09, 0.09, 13.0, 13.1, 13.1], "log10_prefactor": 15.3}, {"step": "Cl* + H* → HCl(g)", "times": "4", "note": "No minimum was found for HCl*, whose pieces stand for it.", "rev-vdW-DF2": [1.44, 1.44, -0.1, 2.5, 4.3], "r²SCAN+rVV10": [1.84, 1.84, -4.4, -1.0, 1.3], "optB88-vdW": [1.62, 1.62, -2.1, 0.9, 3.0], "RPBE": [1.11, 1.11, 3.4, 5.4, 6.8], "log10_prefactor": 15.2}]}]}, "competing_reactions": {"fastest_steps_of_each_reactant_and_ligand": {"TiCl4*": [{"step": "TiCl4* → TiCl3* + Cl*", "values": "as above"}, {"step": "TiCl4* + H* → TiCl3* + Cl* + H*", "note": "Its top is the highest of several saddles. No minimum was found for HCl*, whose pieces stand for it.", "rev-vdW-DF2": [0.96, 2.03, -8.0, -4.2, -1.5], "r²SCAN+rVV10": [0.88, 2.29, -10.8, -6.4, -3.4], "optB88-vdW": [0.92, 2.12, -9.0, -5.0, -2.2], "RPBE": [0.67, 1.82, -5.7, -2.3, 0.2], "bonds_at_the_saddle": "Ti–Cl 3.81 Å, Cl–H 1.33 Å", "log10_prefactor": 13.7}, {"step": "TiCl4* → TiCl4(g)", "rev-vdW-DF2": [3.84, 3.84, -21.9, -15.0, -10.1], "r²SCAN+rVV10": [4.39, 4.39, -27.7, -19.8, -14.2], "optB88-vdW": [4.0, 4.0, -23.6, -16.4, -11.3], "RPBE": [2.08, 2.08, -3.1, 0.5, 3.1], "log10_prefactor": 18.8}], "(CH3)2NNH2*": [{"step": "(CH3)2NNH2* → N(CH3)2* + NH2*", "rev-vdW-DF2": [-1.31, 0.41, 9.6, 10.3, 10.7], "r²SCAN+rVV10": [-1.6, 0.46, 9.1, 9.8, 10.3], "optB88-vdW": [-1.46, 0.35, 10.2, 10.7, 11.1], "RPBE": [-1.65, 0.43, 9.4, 10.1, 10.5], "bonds_at_the_saddle": "N–N 1.82 Å", "log10_prefactor": 13.8}, {"step": "(CH3)2NNH2* → (CH3)2NNH2(g)", "rev-vdW-DF2": [1.15, 1.15, 6.5, 8.4, 9.7], "r²SCAN+rVV10": [1.3, 1.3, 4.9, 7.1, 8.6], "optB88-vdW": [1.26, 1.26, 5.3, 7.4, 8.9], "RPBE": [0.02, 0.02, 13.0, 13.1, 13.1], "log10_prefactor": 18.5}, {"step": "(CH3)2NNH2* → CH3N(CH3)NH* + H*", "values": "as above"}]}, "the_precursor_alone": {"about": "One dose and purge of the precursor on the clean face at 400 °C, in rev-vdW-DF2's simulation.", "gases_given_off_less_taken_up_per_nm2": {"TiCl4(g)": -2.4, "TiCl3(g)": 0.038}, "left_on_each_nm2": {"TiCl4*": 2.4}, "one_of_its_routes": "TiCl4(g) → TiCl4*", "steps": [{"step": "TiCl4(g) → TiCl4*", "values": "as above"}]}, "by_thermodynamics": {"about": "Each reactant's most favourable overall reaction by itself or with the film, whatever its rate, among the calculated solids and this network's gases, by rev-vdW-DF2's free energy at 300 °C.", "TiCl4": "none", "(CH3)2NNH2": {"reaction": "(CH3)2NNH2(g) → N2(g) + 2 CH4(g)", "electronic energy, and free energy at 200, 300 and 400 °C with each gas at 1 bar, in eV": {"rev-vdW-DF2": [-1.71, -3.26, -3.54, -3.81], "r²SCAN+rVV10": [-1.76, -3.32, -3.59, -3.87], "optB88-vdW": [-1.83, -3.38, -3.66, -3.94], "RPBE": [-2.3, -3.86, -4.13, -4.41]}, "agreement": "The functionals agree on the sign at 300 °C, where they differ by up to 0.59 eV, or 16% of its mean size."}}, "decomposition_in_the_gas": {"method": "Single points in Gaussian bases in our DFT code, on PBE0-D3(BJ) structures, for the single steps that a search with the learned potential OrbMol-v2 found likeliest. Saddles have transition-state theory's rates, and bonds that break without one a ceiling, from rejoining at every collision. The rates are for 10 Pa of the vapour in 100 Pa of N2, and are forward ones alone, so less is lost where the products rejoin. Surfaces, chains and routes of several steps aren't counted, and can be far faster. Against 5 measured rates of silanes' and aluminium alkyls' eliminations at high pressure, the rates were off by a mean factor of 18.1 in ωB97M-V, 19.8 in PBE0-D3(BJ) and 86.0 in r²SCAN-D4. As free-energy barriers, in ωB97M-V, 8 differences between them of over 0.2 eV (0.68 on average) were 29% off, and 100% had the right sign. So ωB97M-V missed our pass mark (tenfold, with differences under 50% off and 85% right in sign). No transition metal's rate was checked, nor the slowing at low pressure. These rates aren't in the simulation.", "TiCl4": {"fastest_at_400_°C": "TiCl4 → TiCl3 + Cl", "log10 of a ceiling on the calculated channels' forward rate per second at 200, 300 and 400 °C": {"ωB97M-V": [-22.1, -15.8, -11.4], "PBE0-D3(BJ)": [-23.9, -17.2, -12.6], "r²SCAN-D4": [-27.6, -20.2, -15.1], "ωB97M(2)": [-24.8, -17.9, -13.2], "CCSD(T)": [-24.4, -17.6, -13.0]}}, "(CH3)2NNH2": {"fastest_at_400_°C": "(CH3)2NNH2 → N(CH3)2 + NH2", "log10 of a ceiling on the calculated channels' forward rate per second at 200, 300 and 400 °C": {"ωB97M-V": [-9.6, -4.9, -1.7], "PBE0-D3(BJ)": [-8.5, -4.0, -1.1], "r²SCAN-D4": [-6.3, -2.5, 0.1], "ωB97M(2)": [-10.2, -5.3, -2.0], "CCSD(T)": [-9.4, -4.7, -1.6]}}}}, "simulated_growth": {"about": "Simulated every 25 °C. Growth is the metal's atoms a nm² in the last cycle, and counts from 0.15. It's unlimited, as in chemical vapour deposition, if it's over 30 or if a dose of the precursor by itself still deposits over a quarter as much after 200 to 1,900 s of it, on the shared steps, which lack any traps or routes that this cycle's add. That deposit may then still be changing, by tenfold or more. What one reactant deposits otherwise is named at about that share, and etching is a net loss of the metal. Such rates assume an endless supply of gas. Self-limited growth needn't be saturated, since the cycle may clear the residues that stop a reactant by itself. A window is where growth is self-limited, the metal's share of the deposit is within 9 at.% of the film's, the precursor doesn't go on depositing with its residues, and no foreign solid is named. One is named only if it's favoured at the end of every dose (in unlimited growth, of the precursor's), among the elements and the incomplete set of compounds, nearly all binary, that were calculated. The face also has to hold over one atom a nm² of each of its foreign elements, even if only in whole ligands, so a solid may be favoured within a window too. Of several, the one that gains most for each of its atoms is named, though another may be more stable. All four functionals put every checked deposition from a halide, a carbonyl or RuO4 too far uphill, by about half of its enthalpy's mean size, so a lack of growth, or etching, may be false even where they agree.", "doubt": "On a nitride the model has only some of the states through which a real cycle may run, and the metal has to lose its halogens and organic ligands before it joins the film. That can decide the outcome, so a lack of growth may be false. Whether the film grows up to 400 °C in rev-vdW-DF2 is reversed if a metal atom can join or leave the film with one halogen, as at a kink.", "rev-vdW-DF2": {"outcomes": {"50 to 425 °C": "no growth of TiN", "450 to 600 °C": "self-limited growth", "625 to 650 °C": "no growth of TiN"}, "°C": [100, 150, 200, 250, 300, 350, 400], "Ti in a cycle": [0, 0, 0, 0, 0, 0, 0.012], "N in a cycle": [0, 0, 0, 0, 0, 0, 0.012], "Ti from the precursor alone": [0, 0, 0, 0, 0, 0, 0], "at_400_°C_where_the_cycles_give_no_growth": {"left_on_each_nm2": {"TiNCl3*": 1.1, "Ti(NH)Cl3*": 0.73, "TiNCl2*": 0.64}, "most_limiting_step": "Cl* + H* → HCl(g), in the dose and purge of TiCl4. Its barrier on the bare face is 1.44 eV. Made ten times faster both ways, it raises the growth a few cycles later from 0.012 to 0.092, the most of 46 tried that pile up no residue. Over the last 20 of 200 more cycles the mean growth is 0.092 with that haste, and 0.012 without."}}, "r²SCAN+rVV10": {"outcomes": {"50 to 475 °C": "no growth of TiN", "500 to 600 °C": "self-limited growth", "625 to 650 °C": "no growth of TiN"}, "°C": [100, 150, 200, 250, 300, 350, 400], "Ti in a cycle": [0, 0, 0, 0, 0, 0, 0], "N in a cycle": [0, 0, 0, 0, 0, 0, 0], "Ti from the precursor alone": [0, 0, 0, 0, 0, 0, 0], "at_400_°C_where_the_cycles_give_no_growth": {"left_on_each_nm2": {"TiNCl3*": 2.4, "TiNCl2*": 0.15}, "most_limiting_step": "Cl* + H* → HCl(g), in the dose and purge of (CH3)2NNH2. Its barrier on the bare face is 1.84 eV. Made ten times faster both ways, it raises the growth a few cycles later from 2.6e-05 to 0.00032, the most of 43 tried that pile up no residue. Over the last 20 of 200 more cycles the mean growth is 0.00032 with that haste, and 2.6e-05 without."}}, "optB88-vdW": {"outcomes": {"50 to 425 °C": "no growth of TiN", "450 to 600 °C": "self-limited growth", "625 to 650 °C": "no growth of TiN"}, "°C": [100, 150, 200, 250, 300, 350, 400], "Ti in a cycle": [0, 0, 0, 0, 0, 0, 0.017], "N in a cycle": [0, 0, 0, 0, 0, 0, 0.017], "Ti from the precursor alone": [0, 0, 0, 0, 0, 0, 0], "at_400_°C_where_the_cycles_give_no_growth": {"left_on_each_nm2": {"TiNCl3*": 1.9, "TiNCl2*": 0.54, "Cl*": 0.06}, "most_limiting_step": "TiNCl* → TiN* + Cl*, in the dose and purge of (CH3)2NNH2. Its barrier on the bare face is 1.17 eV. Made ten times faster both ways, it raises the growth a few cycles later from 0.017 to 0.087, the most of 48 tried that pile up no residue. Over the last 20 of 200 more cycles the mean growth is 0.087 with that haste, and 0.017 without."}}, "RPBE": {"outcomes": {"50 to 650 °C": "no growth of TiN"}, "°C": [100, 150, 200, 250, 300, 350, 400], "Ti in a cycle": [0, 0, 0, 0, 0, 0, 0], "N in a cycle": [0, 0, 0, 0, 0, 0, 0], "Ti from the precursor alone": [0, 0, 0, 0, 0, 0, 0], "at_400_°C_where_the_cycles_give_no_growth": {"left_on_each_nm2": {"Cl*": 5.4}}}, "rev-vdW-DF2, if every adsorbate crowds every other": {"50 to 400 °C": "no growth of TiN", "425 to 600 °C": "self-limited growth", "625 to 650 °C": "no growth of TiN"}, "rev-vdW-DF2, if a metal atom can join or leave the film with one halogen, as at a kink": {"50 to 300 °C": "no growth of TiN", "325 to 600 °C": "self-limited growth", "625 to 650 °C": "no growth of TiN"}}, "one_simulated_cycle": {"about": "Cycle 6 of rev-vdW-DF2's simulation at 450 °C, on each nm². Only the largest amounts are given.", "doses": [{"dose": "TiCl4", "gases_given_off_less_taken_up": {"TiCl4(g)": -1.6, "TiCl3(g)": 1.1, "HCl(g)": 0.21}, "left_after_its_purge": {"TiNCl3*": 1.9, "TiCl4*": 0.51, "Cl*": 0.11}, "change_in_solids": {}}, {"dose": "(CH3)2NNH2", "gases_given_off_less_taken_up": {"(CH3)2NNH2(g)": -1800000, "NH3(g)": 1700000, "CH3NCH2(g)": 1700000, "HN(CH3)2(g)": 11000, "N2(g)": 3900, "H2(g)": 890, "NHNH(g)": 140}, "left_after_its_purge": {"TiNCl3*": 0.9, "TiNCl2*": 0.84, "Ti(NH)Cl3*": 0.21, "Cl*": 0.064}, "change_in_solids": {"TiN(s)": 0.48}}]}, "simulated_window_up_to_400_°C": {"rev-vdW-DF2": "none", "r²SCAN+rVV10": "none", "optB88-vdW": "none", "RPBE": "none", "agreement": "No functional has one.", "rev-vdW-DF2, if every adsorbate crowds every other": "none", "rev-vdW-DF2, if the steps whose tops weren't found have no barrier": "none", "rev-vdW-DF2, if a metal atom can join or leave the film with one halogen, as at a kink": "325 to 400 °C"}}